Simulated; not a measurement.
{"formula": "Ba2SiSe4", "space_group": "P2_1/m", "property": "band gap", "method": {"name": "HSE06, without phonons or spin–orbit coupling, but for the values that name the coupling", "program": "dft", "known_error": "In our tests on 150 semiconductors to which it gave 1 to 4 eV, HSE06 missed the measured gap by 0.3 eV on average, and was up to about 1 eV too narrow in ionic ones."}, "notes": ["Coordinates of k are in the reciprocal axes of the conventional cell."], "caution": "The crystal's structure or ground state is in some doubt; see the notes after the results.", "values": {"band_gap_eV": 3.26, "gap_type": "direct", "valence_top_at": "Γ", "conduction_bottom_at": "Γ", "least_direct_gap_eV": 3.26, "band_gap_with_spin_orbit_eV": 3.21}, "structure": {"cell": {"a": 6.876, "b": 7.034, "c": 9.194, "beta": 109.22}, "sites": [["Ba", "2e", 0.2087, 0.25, 0.0415], ["Ba", "2e", 0.2951, 0.25, 0.5808], ["Si", "2e", 0.8004, 0.25, 0.2146], ["Se", "2e", 0.589, 0.25, 0.3596], ["Se", "2e", 0.6444, 0.25, 0.9534], ["Se", "4f", 0.011, 0.5051, 0.2768]], "relaxed_in": "r²SCAN+rVV10", "starting_structure": "a calculated one from the Materials Project"}, "ground_state": {"method": "r²SCAN+rVV10", "program": "dft", "energy_above_hull_meV_per_atom": 0, "band_gap_eV": 2.77, "magnetic_order": "none"}, "notes_on_the_results": {"notes": ["The conduction bands are as low at the zone-boundary point k = (0.5, 0, 0), to within 0.01 eV.", "The gap with spin–orbit coupling is HSE06's, less the 0.05 eV that the coupling takes from the gap in r²SCAN on this structure.", "The remaining notes are on the crystal's structure and ground state.", "Learned potentials relaxed some other structures of this formula and put them higher, and DFT didn't calculate them, so one may still be lower."]}, "run_times": {"this_property": ["HSE06 single point with band energies (14 atoms, 24 k-points, bands at 1 k-point): 1.8 min on 16 vCPUs (Intel Xeon).", "r²SCAN single point (14 atoms, 24 k-points): 20 s on 4 vCPUs (AMD EPYC).", "r²SCAN single point (14 atoms, 96 k-points): 8 s on 16 vCPUs (AMD EPYC).", "r²SCAN single point with band energies (14 atoms, 24 k-points, bands at 75 k-points): 9 s on 16 vCPUs (AMD EPYC).", "r²SCAN single point with band energies, 2 runs (14 atoms, 24 k-points): 11 s (bands at 11 k-points) and 41 s (bands at 29 k-points) on 4 vCPUs (AMD EPYC).", "r²SCAN+SOC single point with band energies (14 atoms, 24 k-points, with a search for the band edges): 9.1 min on 16 vCPUs (AMD EPYC).", "Together these used 3.0 vCPU-hours.", "Of these, the runs added for a study of the band edges with spin–orbit coupling used 2.6 vCPU-hours."]}}